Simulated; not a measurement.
{"formula": "YF3", "space_group": "Pnma", "property": "a calculation that gave no result", "of": {"calculation": "a search for hops in a learned potential", "settings": {"ion": "Y", "by": "interstitial"}}, "method": {"name": "a search for hops in a learned potential, for the crystal as relaxed in r²SCAN", "program": "UPET 0.3.1, and the DFT code"}, "notes": ["The remaining notes are on the crystal's structure and ground state.", "The gap of a halide in r²SCAN is typically 25 to 35% too narrow, by our tests."], "structure": {"cell": {"a": 6.376, "b": 6.863, "c": 4.377}, "sites": [["Y", "4c", 0.1311, 0.25, 0.062], ["F", "4c", 0.4774, 0.25, 0.9118], ["F", "8d", 0.1653, 0.5632, 0.8796]], "relaxed_in": "r²SCAN", "starting_structure": "a measured one from the Crystallography Open Database"}, "ground_state": {"method": "r²SCAN", "program": "dft", "energy_above_hull_meV_per_atom": 0, "magnetic_order": "none"}, "notes_on_the_results": {"notes": ["No barrier is given for interstitial Y, since the search in the learned potential failed to reach the saddle of a hop that may decide the barrier, and a second search, in PET-OMat, gave no sound path either. So DFT had no sound path to calculate. The search ran in the learned potential PET-MAD, in a supercell of 64 atoms that repeats every 9.4 Å, with the crystal's lattice held. The interstitial and its saddles were then relaxed again in a cell of 320 atoms (16.9 Å), whose energies are given. The potential has no notion of charge. The interstitial can rest in several forms. Form A is at (0.03, 0.03, 0.42), with 7 F at 2.11 to 2.41 Å and 6 Y at 2.98 to 3.47 Å. Form B, which is 1.06 eV higher, is at (0.13, 0.25, 0.52), with 5 F at 2.09 to 2.41 Å, 3 more F at 2.50 to 2.57 Å and 2 Y at 2.78 to 2.82 Å (1 atom of F has moved 1.1 Å). Energies are counted from the interstitial's lowest form. The interstitial's lowest hops are one from form A to form A, of 0.90 Å, with its saddle at 0.69 eV (0.11 in the smaller cell); one from form A to form A, in which 2 atoms move together, by 3.03 and 2.27 Å, at 0.93 eV; one from form A to form B, of 1.70 Å along ⟨121⟩, at 1.06 eV; one from form A to form B, in which 2 atoms move together, by 2.38 and 2.27 Å, at 1.06 eV; another from form A to form A, in which 2 atoms move together, by 3.03 and 2.27 Å, at 1.07 eV (1.32 in the smaller cell). Of 40 candidate hops, 19 were followed to a saddle, and 5 of those proved to be several hops in a row. As the potential relaxes them, without DFT, the hops that it followed to a saddle cross the crystal along c at 0.93 eV, which is at best an upper limit. That figure doesn't count as a value. Halfway along, and roughly relaxed by the potential in the smaller cell, one hop whose saddle wasn't reached lies at 1.36 eV. The search broke down there, so that is no result. Every barrier, place, length and energy here, but the perfect crystal's, comes from structures that the learned potential relaxed and DFT didn't. Fixed settings of the search for hops, unless a run says otherwise: BFGS relaxes the defect's forms to 0.015 eV/Å or for 150 steps, whichever comes first. A band starts with 5 to 9 images between its ends, and has springs of 1 eV/Å² and the improved tangent. FIRE moves it to 0.3 eV/Å or for 25 steps, and then, with its top image climbing and looser limits for the others, to 0.04 eV/Å or for 80 steps. A band that passes a resting place is split there. A top image that hasn't settled is then moved on its own, by BFGS. A hop is given up if its ends relax to other places, if over 0.12 eV/Å is left on its top image, or if an atom jumps over 2.2 Å between images. In a larger cell BFGS relaxes each form and saddle to 0.01 eV/Å or for 110 steps, with a saddle kept from moving along its band. Any band still running 120 minutes into the search is stopped, and so is any relaxation at 180 minutes. Within one search, any second potential only recalculates the energies, with no atom moved, and its figures aren't given here."]}, "run_times": {"this_calculation": ["The learned potential PET-MAD, relaxations and nudged elastic bands for an interstitial's hops (65 atoms, at least 19 paths, minima and saddles relaxed again with 321 atoms): 80 min on 16 vCPUs (AMD EPYC).", "The learned potential PET-OMat, relaxations and nudged elastic bands for an interstitial's hops (65 atoms, at least 8 paths, minima and saddles relaxed again with 321 atoms): 58 min on 16 vCPUs (AMD EPYC).", "Together these used 37 vCPU-hours."]}}